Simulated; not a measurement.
{"formula": "La3SnO6", "space_group": "R-3", "property": "band gap under pressure", "method": {"name": "r²SCAN, from cells of slightly less and more volume with the shape and atoms relaxed, at 0 K", "program": "dft", "known_error": "In our tests of r²SCAN on nine mostly stiff crystals without moments, the gap's dE/d ln V was on average 1.0 eV from the measured one and its dE/dP 7 meV per GPa, though a soft crystal's error per GPa can be many times that."}, "notes": ["The slopes leave out spin–orbit coupling, which can change them.", "The remaining notes are on the crystal's structure and ground state.", "The gap in r²SCAN is typically 20 to 30% too narrow, by our tests."], "structure": {"cell": {"a": 10.299, "c": 11.44}, "sites": [["La", "18f", 0.0394, 0.2662, 0.203], ["Sn", "3a", 0, 0, 0], ["Sn", "3b", 0, 0, 0.5], ["O", "18f", 0.0274, 0.1756, 0.8899], ["O", "18f", 0.0363, 0.2359, 0.4068]], "relaxed_in": "r²SCAN", "starting_structure": "a calculated one from the Alexandria database"}, "values": {"gap_slope_with_pressure_meV_per_GPa": -30.1, "gap_slope_with_log_volume_eV": 3.51, "least_direct_gap_slope_with_log_volume_eV": 2.72, "hydrostatic_bulk_modulus_GPa": 116}, "ground_state": {"method": "r²SCAN", "program": "dft", "energy_above_hull_meV_per_atom": 104, "band_gap_eV": 2.57, "band_gap_with_spin_orbit_eV": 2.56, "magnetic_order": "none"}, "notes_on_the_results": {"notes": ["With 2% less and more volume (steps of 0.02 in ln V), and the shape and atoms relaxed, the pressure changes by +2.43 and −2.23 GPa, which is a bulk modulus of 116 GPa. Each 1% of volume changes a by 0.33% and c by 0.33%.", "The r²SCAN gap changes by −74 meV when squeezed and by +67 meV when stretched, so dE/d ln V is 3.51 eV and dE/dP is −30.1 meV per GPa.", "The least direct gap changes by −58 meV when squeezed and by +51 meV when stretched, so its dE/d ln V is 2.72 eV and its dE/dP is −23.4 meV per GPa."]}, "run_times": {"this_property": ["r²SCAN relaxation in a fixed cell, 5 runs (20 atoms, 128 k-points): from 11 s (1 step) to 39 s (6 steps) on 16 vCPUs (AMD EPYC), summing to 1.7 min.", "r²SCAN single point with band energies, 3 runs (20 atoms, 32 k-points, bands at 30 k-points): 11 to 12 s each on 16 vCPUs (AMD EPYC), summing to 34 s.", "Together these used 37 vCPU-minutes."]}}